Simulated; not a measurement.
{"formula": "Mg3AuIn", "space_group": "C2/m", "property": "orbital make-up of the electronic states", "method": {"name": "r²SCAN, with Löwdin's projections of the states", "program": "our DFT code", "known_error": "In our tests on 61 crystals, our DFT code and VASP agreed within 0.05 eV on a centre and 1 point on a share nine times in ten, but another choice of orbitals often changes a share by 10 to 60% of itself, and typically moves a centre by 0.1 eV, or by 0.3 for an early metal's d and 0.7 for a metal's p."}, "notes": ["Our DFT code projects the states on free atoms' orbitals, made orthogonal by Löwdin's method, and our own script averages over energy, so counts and shares are approximate.", "A shell's centre is the mean energy of the middle 80% of its filled states, over all its element's atoms, and its marks are the means around their 10% and 90% points. Its count includes its share of the bonds, so a formally empty shell has one too.", "Energies are from the Fermi level, and states are counted down to −12 eV, or −17 for In 5s and In 5p. A shell may have gaps between its marks, so its centre is a mean and needn't be a level. Weight in a distant band can pull a mark far out, and the centre too.", "Densities of states are of both spins, and are converged to about 5%, except beside narrow peaks and in dips. Those at the Fermi level are averaged over about 0.1 eV, so beside a steep edge they take in its tail.", "These states are calculated without spin–orbit coupling, which would split Au 5d and In 5p."], "caution": "Some of these results are doubtful; see the notes after them.", "values": {"filled_shells": {"Au 5d": {"electrons_per_atom": 9.8, "centre_eV": -5.34, "lower_mark_eV": -6.1, "upper_mark_eV": -4.4}, "In 5s": {"electrons_per_atom": 1.6, "centre_eV": -5.73, "lower_mark_eV": -8.1, "upper_mark_eV": -1.6}, "In 5p": {"electrons_per_atom": 3.3, "centre_eV": -2.57, "lower_mark_eV": -5.9, "upper_mark_eV": -0.6}}, "states_at_the_fermi_level_per_eV_per_atom": 0.31, "mean_states_per_eV_per_atom_in_ranges_from_the_fermi_level": {"−1.5 to 0 eV": 0.33, "−0.3 to 0 eV": 0.31, "0 to 0.3 eV": 0.32, "0 to 1.5 eV": 0.32}, "shares_at_the_fermi_level_percent": {"In 5p": 33, "In 5s": 7, "Au 5d": 3, "the rest": 57}, "states_at_the_fermi_level_per_eV_per_atom_of_its_element": {"Au 5d": 0.043, "In 5s": 0.11, "In 5p": 0.52}}, "structure": {"cell": {"a": 10.504, "b": 4.634, "c": 8.848, "beta": 89.75}, "sites": [["Mg", "4i", 0.0972, 0, 0.1479], ["Mg", "4i", 0.1259, 0, 0.5967], ["Mg", "4i", 0.3947, 0, 0.1351], ["Au", "4i", 0.2349, 0, 0.8824], ["In", "4i", 0.408, 0, 0.6272]], "relaxed_in": "r²SCAN", "starting_structure": "a calculated one from the Alexandria database"}, "ground_state": {"method": "r²SCAN", "program": "our DFT code", "energy_above_hull_meV_per_atom": 64, "magnetic_order": "none"}, "notes_on_the_results": {"notes": ["Within 1.5 eV of the Fermi level the density of states, per eV and atom and averaged over about 0.1 eV, is highest (0.40) at the lower end of that range. Within 1.5 eV of the Fermi level it is lowest (0.29) at +0.45 eV.", "The rest of the states lies in shells that aren't named, such as most elements' outer s, or in no orbital, as between the atoms. At the Fermi level it is so large that the named shells are a poor description. Most metals' empty p shells aren't projected on, so their neighbours' counts and shares take in part of that weight."]}, "run_times": {"this_property": ["Our DFT code, r²SCAN single point with density of states (10 atoms, 324 k-points, 2,048-point k-mesh for the density of states): 90 s on 16 vCPUs (Intel Xeon)."]}}